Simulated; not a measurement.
{"material": "P6₃/mmc Mg(0001) on I4/mcm CuAl₂(110)", "family": "joints between two conductors", "design": {"substrate": "CuAl2", "film": "Mg", "fit": 1}, "method": "One abrupt interface between two stoichiometric slabs in vacuum, at 0 K, with the film strained to the substrate. Indices are on the axes of each space group's standard setting. Each crystal was relaxed beforehand in r²SCAN+rVV10 in VASP. The learned potential PET-MAD ranked its faces and endings, and with D3 chose the arrangement, and but for magnetic metals and some other magnets set the film's thinning and inner displacements and each slab's far face, which DFT holds as they are. r²SCAN+rVV10 in our DFT code (PAW, 480 eV, dipole correction) relaxed up to 6 Å on each side of the interface, and the same atoms of each slab alone, for up to three pairs of endings. The values are those of the pair with the highest work of separation less the cost of its two cuts, which is the potential's less what the bare slabs gain in DFT.", "check_against_measurements": {"summary": "The works were compared with published values for 30 pairs. The 6 pairs of solid elements, whose values rest on estimated surface energies, were 0.27 J/m² off (root mean square), but the 24 of a metal on a carbide, nitride or boride, mostly measured as liquid drops and then raised by 28% (the median by which the solid metals' calculated surface energies exceed their liquids' measured surface tensions), were 1.3 J/m² too high on average, and their differences hardly beat predicting none (1.15 against 1.26 J/m²). The work functions of 41 faces, nearly all of elements, were 0.31 eV off, and 0.11 eV too low on average. Works between other compounds, and the distance, are unchecked. About a fifth of the library was added after this comparison: most of its magnets, ordered alloys and semimetals, every crystal of over 24 atoms, and those with Pr, Nd or a noble gas.", "properties": {"work of separation": {"bar": "missed, with an error in a change of 1.18 J/m², against a bar of 0.45 and 1.44 for predicting no change", "least_change_taken_as_resolved": "1.45 J/m²"}, "contact potential": {"bar": "missed, with an error in a change of 0.41 eV, against a bar of 0.30 and 0.82 for predicting no change", "least_change_taken_as_resolved": "0.45 eV"}}}, "warnings": ["Nothing tests how far the two crystals would react in time, or whether this interface could be grown. Other faces, endings or oxygen contents can give very different values."], "substrate": {"formula": "CuAl2", "space_group": "I4/mcm", "lattice_lengths_A": [5.99, 5.99, 4.791], "face": "(110)", "cells_in_the_ending": 1, "outer_planes_before_relaxing": "Al, Cu₂ at 0.8 Å, Al at 1.5 Å, Al₂ at 2.9 Å", "on_the_relaxed_bare_face": "each element's outermost atom lies at a depth of 0.0 Å for Al and 0.6 Å for Cu", "bare_work_function_eV": 4.4}, "film": {"formula": "Mg", "space_group": "P6_3/mmc", "lattice_lengths_A": [3.142, 3.142, 5.236], "face": "(0001)", "cells_in_the_ending": 1, "outer_planes_before_relaxing": "Mg, Mg at 2.6 Å", "note": "The lattice lengths are the unstrained crystal's, and the bare levels the strained film's.", "bare_work_function_eV": 3.88}, "fit": "7 cells of Mg(0001) on 3 of CuAl₂(110), with [1-540] along [1-13], in 60.9 Å² and 89 atoms; the film is strained by +1.9% and −0.2% in the plane and −0.3% along its normal", "values": {"work_of_separation_J_per_m2": 1.66, "shortest_distance_across_A": 2.64, "contact_potential_eV": -0.52}, "standard_errors": {}, "definitions": {"work_of_separation_J_per_m2": "The energy to part the interface into two relaxed slabs, with the film still strained.", "shortest_distance_across_A": "The shortest distance between an atom of the substrate and one of the film.", "contact_potential_eV": "The film's work function less the substrate's, on the bare faces that join."}, "search": ["the learned potential PET-MAD, with D3's dispersion, relaxed 32 placings of 2 pairs of endings, and has a work of separation of 1.92 J/m² for this one", "CuAl₂ ends, before relaxing and in one cell of its face, in Al, Cu₂ at 0.8 Å, Al at 1.5 Å, Al₂ at 2.9 Å", "Mg ends, before relaxing and in one cell of its face, in Mg, Mg at 2.6 Å"], "other_endings": ["in the same DFT with CuAl₂ ending in Al₂, Al at 1.3 Å, Cu₂ at 2.1 Å, Al at 2.9 Å, which ranks 0.21 J/m² behind: contact potential −0.61 eV and work of separation 1.48 J/m², with a bare work function of 4.49 eV for CuAl₂ and Mg–Al nearest across (its joined cell's furthest atom, of Mg, moved 0.57 Å)"], "bonding": "shortest distance across 2.64 Å (Mg–Cu, the film's atom first); contacts within 1.17 times their covalent radii and 0.7 Å of both atoms' shortest: Mg–Cu 19.7 per nm² at 2.64–3.15 Å, Mg–Al 8.2 per nm² at 2.68–2.95 Å", "structure": {"cell_A": [[7.187, 4.236, 0.0], [-7.187, 4.236, 0.0], [0.0, 0.0, 38.4]], "symbols": "Al Al Al Cu Cu Al Al Al Al Cu Cu Al Al Al Al Cu Cu Al Al Al Al Cu Cu Al Al Al Al Cu Cu Al Al Al Al Cu Cu Al Al Al Al Cu Cu Al Al Al Al Cu Cu Al Al Al Al Cu Cu Al Mg Mg Mg Mg Mg Mg Mg Mg Mg Mg Mg Mg Mg Mg Mg Mg Mg Mg Mg Mg Mg Mg Mg Mg Mg Mg Mg Mg Mg Mg Mg Mg Mg Mg Mg", "substrate_atoms": 54, "positions_from_the_learned_potential_A": [[-4.8, 3.5, 7.51], [2.39, 4.98, 7.51], [-0.0, 6.36, 8.76], [-3.6, 4.24, 9.65], [-5.99, 4.24, 9.65], [2.39, 6.36, 10.35], [-0.0, 7.7, 11.74], [-0.0, 5.02, 11.74], [2.4, 6.35, 13.07], [-5.98, 4.24, 13.84], [-3.59, 4.24, 13.85], [-0.0, 6.35, 14.52], [-4.77, 3.41, 15.91], [2.42, 4.9, 16.06], [0.06, 6.27, 17.16], [1.21, 4.23, 18.36], [-1.2, 4.21, 18.13], [2.37, 6.43, 18.5], [4.79, 3.5, 7.51], [-2.4, 4.98, 7.51], [2.39, 2.12, 8.76], [5.98, 4.24, 9.65], [3.59, 4.24, 9.65], [-2.4, 6.36, 10.35], [2.39, 3.47, 11.74], [-4.79, 5.02, 11.74], [-2.4, 6.35, 13.07], [3.58, 4.25, 13.86], [5.98, 4.24, 13.82], [2.4, 2.12, 14.62], [4.77, 3.45, 15.9], [-2.4, 4.93, 15.94], [2.37, 2.2, 17.33], [-3.64, 4.31, 18.12], [-6.01, 4.23, 17.9], [-2.33, 6.36, 18.3], [-0.0, 3.5, 7.51], [-0.01, 0.75, 7.51], [-2.4, 2.12, 8.76], [1.19, 4.24, 9.65], [-1.2, 4.24, 9.65], [-0.01, 2.12, 10.35], [-2.4, 3.47, 11.74], [4.79, 5.02, 11.74], [-0.0, 2.12, 13.07], [-1.19, 4.22, 13.84], [1.2, 4.23, 13.86], [-2.4, 2.12, 14.59], [0.02, 3.55, 15.99], [-0.01, 0.83, 15.86], [-2.45, 2.13, 17.28], [6.0, 4.2, 17.9], [3.63, 4.27, 18.36], [-0.06, 2.04, 18.44], [-2.54, 3.44, 30.89], [-1.19, 2.21, 28.29], [-2.54, 3.44, 25.7], [-1.26, 2.16, 23.12], [-2.56, 3.39, 20.36], [-5.62, 4.04, 30.89], [-4.27, 2.81, 28.29], [-5.62, 4.05, 25.7], [-4.26, 2.86, 23.13], [-5.63, 4.17, 20.51], [2.59, 5.25, 30.89], [3.95, 4.02, 28.29], [2.59, 5.26, 25.7], [3.98, 3.97, 23.2], [2.62, 5.15, 20.85], [5.67, 4.65, 30.89], [-0.16, 7.65, 28.29], [5.67, 4.65, 25.7], [-0.16, 7.63, 23.03], [5.62, 4.58, 20.48], [-0.49, 5.86, 30.89], [0.87, 4.63, 28.29], [-0.49, 5.86, 25.7], [0.86, 4.67, 23.24], [-0.29, 5.91, 20.24], [0.54, 2.83, 30.89], [1.89, 1.6, 28.29], [0.54, 2.84, 25.7], [1.88, 1.6, 23.16], [0.47, 3.01, 20.87], [3.62, 2.23, 30.89], [-2.21, 5.23, 28.29], [3.62, 2.23, 25.7], [-2.16, 5.2, 23.01], [3.46, 2.26, 20.61]], "relaxed_positions_A": [[-4.8, 3.5, 7.51], [2.39, 4.98, 7.51], [-0.0, 6.36, 8.76], [-3.6, 4.24, 9.65], [-5.99, 4.24, 9.65], [2.39, 6.36, 10.35], [-0.0, 7.7, 11.74], [-0.0, 5.02, 11.74], [2.4, 6.35, 13.07], [-5.99, 4.23, 13.85], [-3.59, 4.25, 13.86], [0.0, 6.34, 14.58], [-4.77, 3.45, 15.95], [2.4, 4.91, 16.08], [0.06, 6.29, 17.23], [1.21, 4.22, 18.44], [-1.18, 4.21, 18.18], [2.38, 6.43, 18.56], [4.79, 3.5, 7.51], [-2.4, 4.98, 7.51], [2.39, 2.12, 8.76], [5.98, 4.24, 9.65], [3.59, 4.24, 9.65], [-2.4, 6.36, 10.35], [2.39, 3.47, 11.74], [-4.79, 5.02, 11.74], [-2.4, 6.35, 13.07], [3.59, 4.25, 13.87], [5.98, 4.23, 13.85], [2.4, 2.13, 14.66], [4.77, 3.49, 15.95], [-2.39, 4.94, 15.98], [2.38, 2.19, 17.38], [-3.62, 4.31, 18.17], [-6.0, 4.23, 17.96], [-2.32, 6.36, 18.4], [-0.0, 3.5, 7.51], [-0.01, 0.75, 7.51], [-2.4, 2.12, 8.76], [1.19, 4.24, 9.65], [-1.2, 4.24, 9.65], [-0.01, 2.12, 10.35], [-2.4, 3.47, 11.74], [4.79, 5.02, 11.74], [0.0, 2.12, 13.07], [-1.2, 4.22, 13.85], [1.2, 4.23, 13.87], [-2.4, 2.12, 14.65], [0.01, 3.53, 16.02], [0.0, 0.79, 15.91], [-2.43, 2.13, 17.33], [6.0, 4.21, 17.96], [3.63, 4.27, 18.39], [-0.04, 2.04, 18.52], [-2.54, 3.43, 31.03], [-1.19, 2.19, 28.42], [-2.54, 3.43, 25.83], [-1.26, 2.17, 23.25], [-2.55, 3.38, 20.42], [-5.62, 4.03, 31.03], [-4.27, 2.8, 28.42], [-5.62, 4.03, 25.83], [-4.26, 2.86, 23.25], [-5.65, 4.16, 20.58], [2.59, 5.24, 31.03], [3.94, 4.01, 28.42], [2.59, 5.24, 25.83], [3.97, 3.98, 23.32], [2.61, 5.15, 20.92], [5.67, 4.64, 31.03], [-0.16, 7.64, 28.42], [5.67, 4.64, 25.83], [-0.16, 7.63, 23.15], [5.6, 4.56, 20.54], [-0.49, 5.85, 31.03], [0.86, 4.61, 28.42], [-0.49, 5.85, 25.83], [0.86, 4.68, 23.37], [-0.29, 5.9, 20.32], [0.54, 2.82, 31.03], [1.89, 1.59, 28.42], [0.54, 2.82, 25.83], [1.89, 1.61, 23.28], [0.45, 3.0, 20.97], [3.62, 2.21, 31.03], [-2.22, 5.22, 28.42], [3.62, 2.22, 25.83], [-2.17, 5.22, 23.13], [3.41, 2.25, 20.67]], "largest_force_eV_per_A": 0.021}, "run_times": ["structure search with the learned potential PET-MAD and D3 (89 atoms): 103 s on 16 vCPUs (AMD EPYC).", "r²SCAN+rVV10 relaxation of a slab in our DFT code, 5 runs (35 to 89 atoms): 41 to 205 s each on 16 vCPUs (Intel Xeon).", "r²SCAN+rVV10 single point of a slab in our DFT code, 5 runs (35 to 89 atoms): 61 to 490 s each on 16 vCPUs (Intel Xeon)."]}